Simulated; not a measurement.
{"formula": "Ni3Fe2Sb(PO4)6", "space_group": "R3", "property": "plasma frequency and Fermi velocity", "method": {"name": "r²SCAN+U (U = 2.4 eV on Ni and 2.5 eV on Fe)", "program": "The DFT code and BoltzTraP2 26.3.1", "known_error": "In our tests on 28 metals, its plasma frequencies missed the measured ones by 13% in the median and were mostly too high, most of all in the magnets Fe and FeSn, at 1.7 and 2.6 times the measured."}, "notes": ["BoltzTraP2 interpolated the bands from 226 irreducible k-points. The sums over the Fermi surface are at 300 K, without spin–orbit coupling. The plasma frequency is Drude's, unscreened. All electrons are taken to have one mean free path λ, which isn't calculated. Correlations that make electrons heavier are left out.", "These figures depend on the U, and this method can leave a real Mott insulator metallic.", "These are the figures of the magnetic order that is given, and can change much with that order.", "The remaining notes are on the crystal's structure and ground state.", "r²SCAN+U can choose the wrong magnetic order, or give one to a crystal that really has none."], "caution": "The crystal's structure or ground state is in some doubt; see the notes after the results.", "structure": {"cell": {"a": 8.589, "c": 20.149}, "sites": [["Ni", "3a", 0, 0, 0], ["Ni", "3a", 0, 0, 0.2119], ["Ni", "3a", 0, 0, 0.4966], ["Fe", "3a", 0, 0, 0.3548], ["Fe", "3a", 0, 0, 0.864], ["Sb", "3a", 0, 0, 0.7118], ["P", "9b", 0.0049, 0.7069, 0.1043], ["P", "9b", 0.0385, 0.367, 0.2695], ["O", "9b", -0.0024, 0.8265, 0.4267], ["O", "9b", 0.01, 0.1793, 0.2858], ["O", "9b", 0.0022, 0.7965, 0.1671], ["O", "9b", 0.0126, 0.2042, 0.6676], ["O", "9b", 0.0087, 0.8356, 0.7804], ["O", "9b", 0.1315, 0.6714, 0.7078], ["O", "9b", 0.1488, 0.4583, 0.2102], ["O", "9b", 0.1655, 0.4829, 0.5931]], "relaxed_in": "r²SCAN+U (U = 2.4 eV on Ni and 2.5 eV on Fe)", "starting_structure": "a calculated one from the Alexandria database"}, "values": {"plasma_frequency_eV": 0.47, "rms_fermi_velocity_1e5_m_per_s": 0.73, "resistivity_times_mean_free_path_1e-16_ohm_m2": 174, "lowest_plasma_frequency_eV": 0.32, "highest_plasma_frequency_eV": 0.53, "resistivity_times_mean_free_path_along_best_axis_1e-16_ohm_m2": 143, "resistivity_times_mean_free_path_along_worst_axis_1e-16_ohm_m2": 301, "spin_polarisation_of_current_percent": 100}, "ground_state": {"method": "r²SCAN+U", "program": "dft", "energy_above_hull_meV_per_atom": 108, "magnetic_order": "ferrimagnetic", "kind_of_order_is_decided_in_this_method": false}, "notes_on_the_results": {"notes": ["The plasma frequency is 0.53 eV in the ab plane and 0.32 along c, with a root mean square of 0.47.", "The resistivity times λ is 143 × 10⁻¹⁶ Ω m² in the ab plane and 301 along c, with a harmonic mean of 174.", "The mean plasma frequency is 0.47 eV for the majority spin and 0.00 eV for the minority spin, which add in squares. In these sums the two spins have 0.19 and 0.00 states per eV and atom. With one relaxation time, the current's spin polarisation is 100%, in favour of the majority spin.", "The remaining notes are on the crystal's structure and ground state.", "The magnetic order is undecided, since the lowest states are too close to rank with confidence.", "The ground state's Fermi level lies about 0.1 eV below a gap of about 1.1 eV, with 1 hole between them for every 36 atoms.", "The crystal comes out as a metal with its U, which suits insulators: a U favours moments, and an order of charges or orbitals that would open a gap can be missed."]}, "run_times": {"this_property": ["r²SCAN+U single point with band energies, 5 runs (36 atoms, 6×6×6 k-mesh, spin-polarised): from 85 s (bands at 40 k-points) to 7.2 min (bands at 320 k-points) on 16 vCPUs (Intel Xeon), summing to 23 min.", "BoltzTraP2, band interpolation and Boltzmann transport, 3 runs (36 atoms, 8 bands): from 2 s (40 irreducible k-points) to 3 s (226 irreducible k-points) on 4 vCPUs (Intel Xeon), summing to 7 s.", "Together these used 6.3 vCPU-hours."]}}